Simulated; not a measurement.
{"formula": "C6H18F4GeP2", "space_group": "P2_1/c", "property": "electric field gradients and quadrupole couplings", "method": {"name": "r²SCAN+rVV10", "program": "dft", "known_error": "In our tests on 74 crystals, 83 quadrupole couplings of various elements lay typically 10% from the measured ones, and within 25% four times in five, though small ones can be far off."}, "notes": ["The gradients are for atoms at rest. Vzz is the tensor's principal value of largest size. A coupling is the size of eQVzz/h, for the isotope's tabulated quadrupole moment Q (Stone, IAEA, INDC(NDS)-0833, 2021). A site's number counts its element's sites in the structure's order.", "Our tests had no ²H. Where water or a CH₃, NH₃ or NH₄ group turns, a measured coupling is an average, and can be far smaller.", "The remaining notes are on the crystal's structure and ground state.", "In a crystal of molecules, the gap in r²SCAN+rVV10 was typically 35 to 45% narrower than by G₀W₀ in our tests."], "values": {"sites": {"Ge": {"Vzz_1e21_V_per_m2": -9.35, "asymmetry": 0.14, "Vzz_axis": "at 88° to its shortest bond (to F)", "isotope": "73Ge", "quadrupole_coupling_size_MHz": 44.3, "highest_NQR_line_MHz": 7.37}, "C1": {"Vzz_1e21_V_per_m2": 0.93, "asymmetry": 0.5}, "C2": {"Vzz_1e21_V_per_m2": 1.17, "asymmetry": 0.17}, "C3": {"Vzz_1e21_V_per_m2": 0.85, "asymmetry": 0.47}, "P": {"Vzz_1e21_V_per_m2": -5.73, "asymmetry": 0.14}, "H1": {"Vzz_1e21_V_per_m2": 2.85, "asymmetry": 0.01, "isotope": "2H", "quadrupole_coupling_size_MHz": 0.197, "highest_NQR_line_MHz": 0.148}, "H2": {"Vzz_1e21_V_per_m2": 2.77, "asymmetry": 0.01, "isotope": "2H", "quadrupole_coupling_size_MHz": 0.191, "highest_NQR_line_MHz": 0.144}, "H3": {"Vzz_1e21_V_per_m2": 2.65, "asymmetry": 0.01, "isotope": "2H", "quadrupole_coupling_size_MHz": 0.183, "highest_NQR_line_MHz": 0.138}, "H4": {"Vzz_1e21_V_per_m2": 2.78, "asymmetry": 0.03, "isotope": "2H", "quadrupole_coupling_size_MHz": 0.192, "highest_NQR_line_MHz": 0.145}, "H5": {"Vzz_1e21_V_per_m2": 2.84, "asymmetry": 0.03, "isotope": "2H", "quadrupole_coupling_size_MHz": 0.196, "highest_NQR_line_MHz": 0.149}, "H6": {"Vzz_1e21_V_per_m2": 2.86, "asymmetry": 0.01, "isotope": "2H", "quadrupole_coupling_size_MHz": 0.197, "highest_NQR_line_MHz": 0.149}, "H7": {"Vzz_1e21_V_per_m2": 2.75, "asymmetry": 0.02, "isotope": "2H", "quadrupole_coupling_size_MHz": 0.19, "highest_NQR_line_MHz": 0.144}, "H8": {"Vzz_1e21_V_per_m2": 2.82, "asymmetry": 0.03, "isotope": "2H", "quadrupole_coupling_size_MHz": 0.195, "highest_NQR_line_MHz": 0.148}, "H9": {"Vzz_1e21_V_per_m2": 2.85, "asymmetry": 0.02, "isotope": "2H", "quadrupole_coupling_size_MHz": 0.197, "highest_NQR_line_MHz": 0.149}, "F1": {"Vzz_1e21_V_per_m2": 11.9, "asymmetry": 0.18}, "F2": {"Vzz_1e21_V_per_m2": 12.0, "asymmetry": 0.14}}}, "structure": {"cell": {"a": 5.997, "b": 9.901, "c": 11.153, "beta": 120.93}, "sites": [["Ge", "2a", 0, 0, 0], ["C", "4e", 0.1315, 0.1772, 0.6441], ["C", "4e", 0.2481, 0.6726, 0.3254], ["C", "4e", 0.3018, 0.1051, 0.345], ["P", "4e", 0.0485, 0.1556, 0.1723], ["H", "4e", 0.017, 0.6424, 0.9596], ["H", "4e", 0.1441, 0.1115, 0.7257], ["H", "4e", 0.2208, 0.7463, 0.2459], ["H", "4e", 0.3103, 0.575, 0.3076], ["H", "4e", 0.3198, 0.1791, 0.6516], ["H", "4e", 0.2751, -0.0007, 0.3618], ["H", "4e", 0.2933, 0.1697, 0.4217], ["H", "4e", 0.4007, 0.7044, 0.4292], ["H", "4e", 0.4892, 0.1161, 0.3521], ["F", "4e", 0.1515, 0.118, 0.9353], ["F", "4e", 0.3166, 0.5766, 0.6214]], "relaxed_in": "r²SCAN+rVV10", "starting_structure": "a measured one from the Crystallography Open Database"}, "ground_state": {"method": "r²SCAN+rVV10", "program": "dft", "energy_above_hull_meV_per_atom": 0, "magnetic_order": "none"}, "notes_on_the_results": {"notes": ["Among the atoms of Ge, Vzz lies along 2 different directions.", "By Löwdin's projections, Ge's p orbital along the axis of Vzz holds 0.80 electrons, and the two across it 0.45 each on average. These counts move charge from anions to cations, so they compare only between sites with like neighbours, and to about 0.03 electron. In our tests such counts followed large changes of a gradient, but not always those of about 10%.", "The remaining notes are on the crystal's structure and ground state.", "Its volume ends 5% smaller than in the measured structure from which it began. The calculation leaves out thermal and zero-point expansion."]}, "run_times": {"this_property": ["r²SCAN+rVV10 single point with electric field gradients (62 atoms, 72 k-points): 11 s on 16 vCPUs (AMD EPYC).", "r²SCAN+rVV10 single point (62 atoms, 72 k-points): 38 s on 16 vCPUs (Intel Xeon).", "Together these used 13 vCPU-minutes."]}}